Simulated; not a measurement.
{"formula": "YbPtAs", "space_group": "P6_3/mmc", "property": "relaxed structure and formation energy", "method": {"name": "r²SCAN", "program": "dft", "known_error": "On compounds other than oxides and halides in our tests, it missed measured formation enthalpies by 0.06 eV per atom and volumes by 1.6% on average. Its competing phases and elements may have used any of our builds. Put on one zero, their energies agreed within 0.13 meV per atom in nine of ten, but about one magnetic run in fifty ended in another state."}, "notes": ["The values with spin–orbit coupling rest on a further run, with no atom moved and the spins started along c. All the others leave it out.", "The hull is built from a list of measured and predicted phases of these elements, in the same method. Most of those were relaxed by a learned potential and then loosely by DFT, which in a few left the potential's cell as it was.", "In our tests the cohesive energies of 22 transition metals missed by 0.4 eV per atom on average, and a compound carries its elements' errors in proportion.", "The states at the Fermi level are averaged over about 0.1 eV.", "A label such as Yb1 counts that element's sites, in the structure's order.", "The formation energy is relative to fcc Yb, fcc Pt and black As (not its usual form).", "The relaxed crystal is itself among the listed phases, one from the Materials Project.", "r²SCAN binds trivalent Yb too weakly, by about 0.6 eV for each Yb atom beyond its usual error, and divalent YbCl₂ by 0.4, in our tests against measurement. It also puts Yb's filled 4f levels too high, which narrows the gap of a compound of divalent Yb or closes it."], "caution": "Some of these results are doubtful; see the notes after them.", "values": {"formation_energy_eV_per_atom": -1.223, "energy_above_hull_meV_per_atom": 0, "cohesive_energy_eV_per_atom": 4.75, "band_gap_eV": 0.0, "states_at_fermi_level_per_eV_per_atom": 1.39, "unenhanced_sommerfeld_coefficient_mJ_per_K2_per_mol_of_atoms": 3.27, "density_g_per_cm3": 11.98, "volume_Å3_per_atom": 20.46, "magnetic_order": "antiferromagnetic", "kind_of_order_is_decided_in_this_method": true, "net_moment_μB_per_formula_unit": 0.0, "formation_energy_with_spin_orbit_eV_per_atom": -1.219, "band_gap_with_spin_orbit_eV": 0.0, "states_at_fermi_level_with_spin_orbit_per_eV_per_atom": 2.31, "dimensions_of_bonding": 3, "is_polar": false, "nearest_neighbours_Å": {"Pt–As": 2.45, "Yb–As": 3.12, "Yb–Pt": 3.12}, "neighbours": {"Yb1": "6 As at 3.12 Å and 6 Pt at 3.16 Å [YbAs₆ octahedron, angles 85 to 95°]", "Yb2": "6 Pt at 3.12 Å and 6 As at 3.16 Å [YbAs₆ trigonal prism]", "Pt": "3 As at 2.45 Å and 6 Yb (3 at 3.12 and 3 at 3.16 Å) [PtAs₃ trigonal plane]", "As": "3 Pt at 2.45 Å and 6 Yb (3 at 3.12 and 3 at 3.16 Å)"}, "shortest_distances_of_other_pairs_Å": {"Pt–Pt": 3.89, "Yb–Yb": 3.95}, "lowest_mixture_of_other_formulas": [{"formula": "YbAs", "space_group": "P6_3/mmc", "share_of_atoms": 0.381, "formation_energy_eV_per_atom": -1.408, "structure_is_by_analogy": true}, {"formula": "YbPt2", "space_group": "Fd-3m", "share_of_atoms": 0.357, "formation_energy_eV_per_atom": -1.124, "structure_is_from": "the Materials Project"}, {"formula": "YbPt4As6", "space_group": "C2/c", "share_of_atoms": 0.262, "formation_energy_eV_per_atom": -0.744, "structure_is_by_analogy": true}], "energy_above_that_mixture_meV_per_atom": -91}, "structure": {"cell": {"a": 4.236, "c": 15.804}, "sites": [["Yb", "2a", 0, 0, 0], ["Yb", "2b", 0, 0, 0.25], ["Pt", "4f", "1/3", "2/3", 0.127], ["As", "4f", "1/3", "2/3", 0.623]], "relaxed_in": "r²SCAN", "before_relaxation": {"source": "a calculated one from the Materials Project", "space_group": "P6_3/mmc", "cell": {"a": 4.309, "c": 15.569}, "sites": [["Yb", "2a", 0, 0, 0], ["Yb", "2b", 0, 0, 0.25], ["Pt", "4f", "1/3", "2/3", 0.1218], ["As", "4f", "1/3", "2/3", 0.6292]]}}, "notes_on_the_results": {"notes": ["DFT reaches this structure both by itself and after a learned potential has taken the relaxation's first steps. No distortion of lower symmetry was looked for, except any that an order of spins or orbitals brings, so the crystal may be unstable against one.", "Through its 6 As, each Yb shares faces with 2 Yb, edges with 6 Yb and 6 Pt, and corners with 12 Yb (Yb–As–Yb 134°) and 6 Pt. Through its 3 As, Pt shares edges with 6 Yb, and corners with 6 Yb and 6 Pt (Pt–As–Pt 120°).", "The YbAs in the mixture lies 5 meV per atom below a measured form, which is in space group Fm-3m (COD 9008770).", "Another structure of this formula, one built by analogy with a form of YbPtP, in space group P-6m2, lies 3 meV per atom above the crystal, which counts as a tie, and has nearly the same volume.", "DFT often gives a metal weak moments that the real one lacks, so this one's may not be real.", "Spin–orbit coupling's change in the states at the Fermi level is so large that it may come from a sharp peak in the density of states, and is then unreliable.", "Spin–orbit coupling takes its largest spin moment from 0.36 to 0.22 μB."]}, "run_times": {"relaxation_and_ground_state": ["r²SCAN single point, 5 runs (12 atoms, spin-polarised): from 1.7 min (243 k-points, light settings) to 3.9 min (54 k-points) on 4 vCPUs (AMD EPYC), summing to 13 min.", "r²SCAN single point, 4 runs (spin-polarised): from 2.1 min (12 atoms, 576 k-points) to 6.9 min (12 atoms, 243 k-points, light settings) on 16 vCPUs (AMD EPYC), summing to 16 min.", "r²SCAN relaxation, 3 runs (12 atoms, spin-polarised): from 92 s (98 k-points, 5 steps) to 7.3 min (576 k-points, 4 steps) on 16 vCPUs (AMD EPYC), summing to 13 min.", "r²SCAN single point (12 atoms, 243 k-points, light settings): 13 s on 4 vCPUs (AMD EPYC).", "r²SCAN single point, 3 runs (24 atoms, spin-polarised): from 47 s to 1.9 min (both of those: 150 k-points, light settings) on 16 vCPUs (AMD EPYC), summing to 4.2 min.", "r²SCAN relaxation (24 atoms, 288 k-points, spin-polarised, 4 steps): 2.1 min on 16 vCPUs (AMD EPYC).", "r²SCAN single point with band energies (24 atoms, 288 k-points, bands at 114 k-points, spin-polarised): 2.8 min on 16 vCPUs (AMD EPYC).", "r²SCAN single point with density of states (24 atoms, 40 k-points, 320-point k-mesh for the density of states, spin-polarised): 65 s on 16 vCPUs (AMD EPYC).", "r²SCAN+SOC single point with density of states (24 atoms, 40 k-points, 320-point k-mesh for the density of states): 4.6 min on 16 vCPUs (AMD EPYC).", "Together these used 13 vCPU-hours."]}}